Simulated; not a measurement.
{"material": "Lu3NiGa5", "space_group": "P-62m (189)", "method": "Plane-wave PAW DFT in our DFT code, on a perfect, fully ordered crystal, which may really be disordered, or stable only at another pressure or temperature. The main method, r²SCAN, relaxed it at 0 K within its space group, and searched its primitive cell for a lower electronic or magnetic state. Its Fermi surface is in r²SCAN, PBEsol, LAK (the meta-GGA of Lebeda, Aschebrock and Kümmel), HSE06 and r²SCAN with spin–orbit coupling, all from that structure and any moments, with no further search. Spin–orbit coupling is left out unless it's named. The interpolated bands were cut into sheets at a row of energies, for a thermal mean at 295 K, and Chambers's formula was summed over the electrons' semiclassical orbits on them, without magnetic breakdown. Except in any section on phonons, the scattering isn't calculated. Every state is assumed to have either the same mean free path λ or the same relaxation time, whose size then cancels from the weak-field Hall coefficient. In r²SCAN with spin–orbit coupling the sheets are the program's coarser ones, since the run with the usual ones failed. The Hall tensors for assumed scattering in r²SCAN with spin–orbit coupling, at 295 K, and any bands' parts of them, come instead from further runs, in which our own code summed the weak-field limit of Chambers's formula over the sheets' triangles, with no orbits. Those sheets were cut at the usual accuracy, though in r²SCAN with spin–orbit coupling without the program's optional refinement.", "definitions": "The Hall tensor R is that of E = (R B) × J, and is negative for electrons. Its mean is a third of its trace. The Hall density is 1/|eR|, from that mean, and counts the carriers only for a single round pocket. ρλ is the resistivity times an equal path, and its mean is that of the mean conductivity. The Hall mobility is the size of the mean R over the mean resistivity, so in an anisotropic metal it mixes directions. It's left out where the anisotropy is extreme, or puts it above the mobility for every choice of axes. The ballistic conductance is per area of the named plane. x lies along a, y in the plane of a and b, and z at right angles to both.", "tests": "Our tests, as shares of a Hall tensor's largest component (or of 0.5e-10 m³/C, if that is more), for assumed scattering: in the main method, finer meshes and sheets moved about 4,000 metals' tensors at 0 K by a median 0.3%, about one in 100 by over 10%, and the worst by 56%. Our own sum over the triangles stands in for the orbits where the usual sheets failed, where ρλ differs over tenfold between directions, or where the tensors at 0 and 295 K lie very far apart. In PBEsol, VASP with BoltzTraP2 repeated 131 cells of up to 8 atoms within a median 2.5% for equal paths and 5% for equal times, though a tenth were over about 20% off, and the worst 73%. The finer settings moved the mean transverse magnetoresistance at 100 T nm by a median 0.3% of itself and up to 20%, where it's over 0.001%. HSE06's k-mesh is twice as coarse as the others', and neither it nor the phonons' meshes were tested.", "lab_check": "Our Hall coefficients missed their lab check, which was fixed beforehand for equal paths. In 15 nonmagnetic compounds at room temperature, two of them silicides and none an aluminide, the main method's differed from the measured ones by a median 59%, with one sign wrong, and 5 of 14 elements' signs were wrong too. For equal times the compounds' differed by 57%, with no sign wrong. With the phonons' own scattering they differed by 39%, with no sign wrong, in the 14 that gave a value. Most of the measurements are of films or were read off figures, and three doubtful ones were left out. Other studies of three of our worst misses, which we looked for only afterwards, differ from those used by up to tenfold and lie nearer to ours, so these figures may overstate our errors up to twofold.", "doubts": ["Some of these results are doubtful; see the notes after them."], "with_the_phonons'_scattering": "Its phonons weren't calculated, so its stability is unchecked too.", "Hall_coefficient_at_295_K_for_assumed_scattering_1e-10_m3_C": {"r²SCAN": {"equal_mean_free_paths": {"field along a": 0.536, "field along c": -5.79, "mean": -1.57}, "equal_relaxation_times": {"field along a": 5.87, "field along c": -1.84, "mean": 3.3}}, "PBEsol": {"equal_mean_free_paths": {"field along a": -0.294, "field along c": -4.96, "mean": -1.85}, "equal_relaxation_times": {"field along a": 2.08, "field along c": -2.31, "mean": 0.619}}, "LAK": {"equal_mean_free_paths": {"field along a": 0.485, "field along c": -5.59, "mean": -1.54}, "equal_relaxation_times": {"field along a": 6.37, "field along c": -1.66, "mean": 3.7}}, "HSE06": {"equal_mean_free_paths": {"field along a": 0.577, "field along c": -6.04, "mean": -1.63}, "equal_relaxation_times": {"field along a": 6.75, "field along c": -1.57, "mean": 3.97}}, "r²SCAN with spin–orbit coupling": {"equal_mean_free_paths": {"field along a": 0.326, "field along c": -5.01, "mean": -1.45}, "equal_relaxation_times": {"field along a": 6.27, "field along c": -1.27, "mean": 3.76}}}, "its_mean_for_equal_paths": {"sign": "All 5 methods with a value have it negative, though they share that assumption.", "range_across_methods_1e-10_m3_C": 0.4, "as_percent_of_their_mean_size": 25.0, "equal_times_give_the_opposite_sign_in": ["r²SCAN", "PBEsol", "LAK", "HSE06", "r²SCAN with spin–orbit coupling"]}, "by_band_in_r²SCAN_for_equal_paths": {"about": "The bands near the Fermi level, upwards in energy, but for those with next to no part. Two that a screw axis sticks together on a face of the zone count as one.", "bands": [{"percent_of_the_conductivity": 0.0, "part_of_the_mean_Hall_coefficient_1e-10_m3_C": 0.024}, {"percent_of_the_conductivity": 8.5, "part_of_the_mean_Hall_coefficient_1e-10_m3_C": 2.0}, {"percent_of_the_conductivity": 31.3, "part_of_the_mean_Hall_coefficient_1e-10_m3_C": 4.87}, {"percent_of_the_conductivity": 50.9, "part_of_the_mean_Hall_coefficient_1e-10_m3_C": -5.15}, {"percent_of_the_conductivity": 9.2, "part_of_the_mean_Hall_coefficient_1e-10_m3_C": -3.32}]}, "magnetoresistance": {"about": "The rise of the resistivity in a field, in % and to no finer than 0.001, for equal paths. It depends only on the field times the path. A mean is over fields and currents along x, y and z. These values have no lab check.", "transverse_mean": {"r²SCAN": {"100 T nm": 2.5, "1000 T nm": 70.0}, "PBEsol": {"100 T nm": 2.3, "1000 T nm": 68.0}, "LAK": {"100 T nm": 2.5, "1000 T nm": 69.0}, "HSE06": {"100 T nm": 2.5, "1000 T nm": 72.0}, "r²SCAN with spin–orbit coupling": {"100 T nm": 2.3, "1000 T nm": 68.0}}, "longitudinal_mean": {"r²SCAN": {"100 T nm": 0.99, "1000 T nm": 18.0}, "PBEsol": {"100 T nm": 0.89, "1000 T nm": 18.0}, "LAK": {"100 T nm": 0.99, "1000 T nm": 18.0}, "HSE06": {"100 T nm": 1.0, "1000 T nm": 19.0}, "r²SCAN with spin–orbit coupling": {"100 T nm": 0.86, "1000 T nm": 17.0}}, "in_r²SCAN_at_100_T_nm": {"field along x": {"current along x": 1.3, "current along y": 2.9, "current along z": 2.6}, "field along y": {"current along x": 2.9, "current along y": 1.2, "current along z": 2.6}, "field along z": {"current along x": 1.9, "current along y": 1.9, "current along z": 0.49}}}, "Fermi_surface": {"r²SCAN": {"rho_lambda_1e-16_ohm_m2": {"along a": 29.5, "along c": 25.9, "mean": 28.2}, "mean_speed_1e5_m_s": 5.29, "ballistic_conductance_1e15_S_m2": {"(0001)": 0.263, "(10-10)": 0.251, "(11-20)": 0.245, "(10-11)": 0.277}}, "PBEsol": {"rho_lambda_1e-16_ohm_m2": {"along a": 26.8, "along c": 24.7, "mean": 26.0}, "mean_speed_1e5_m_s": 5.19, "ballistic_conductance_1e15_S_m2": {"(0001)": 0.275, "(10-10)": 0.274, "(11-20)": 0.267, "(10-11)": 0.297}}, "LAK": {"rho_lambda_1e-16_ohm_m2": {"along a": 29.0, "along c": 26.6, "mean": 28.2}, "mean_speed_1e5_m_s": 5.54, "ballistic_conductance_1e15_S_m2": {"(0001)": 0.258, "(10-10)": 0.254, "(11-20)": 0.248, "(10-11)": 0.275}}, "HSE06": {"rho_lambda_1e-16_ohm_m2": {"along a": 30.2, "along c": 26.0, "mean": 28.7}, "mean_speed_1e5_m_s": 6.08, "ballistic_conductance_1e15_S_m2": {"(0001)": 0.262, "(10-10)": 0.245, "(11-20)": 0.24, "(10-11)": 0.273}}, "r²SCAN with spin–orbit coupling": {"rho_lambda_1e-16_ohm_m2": {"along a": 30.0, "along c": 26.0, "mean": 28.5}, "mean_speed_1e5_m_s": 5.21, "ballistic_conductance_1e15_S_m2": {"(0001)": 0.261, "(10-10)": 0.247, "(11-20)": 0.242, "(10-11)": 0.274}}}, "at_0_K": {"Hall_coefficient_1e-10_m3_C": {"r²SCAN": {"equal_mean_free_paths": {"field along a": -0.411, "field along c": -5.91, "mean": -2.25}, "equal_relaxation_times": {"field along a": 5.96, "field along c": -1.96, "mean": 3.32}}}, "largest_change_of_a_component_with_finer_meshes_and_sheets_in_r²SCAN": {"equal_mean_free_paths": {"1e-10_m3_C": 0.016, "percent_of_the_largest_component": 0.3}, "equal_relaxation_times": {"1e-10_m3_C": 0.015, "percent_of_the_largest_component": 0.2}}}, "copper_calculated_likewise": {"Hall_coefficient_at_295_K_1e-10_m3_C": {"with_the_phonons'_scattering": {"r²SCAN": -0.399, "PBEsol": -0.389, "RPBE": -0.477}, "equal_mean_free_paths": {"r²SCAN": -0.357, "PBEsol": -0.358, "LAK": -0.35, "HSE06": -0.375}, "equal_relaxation_times": {"r²SCAN": -0.452, "PBEsol": -0.453, "LAK": -0.444, "HSE06": -0.472}}, "transverse_magnetoresistance_at_100_T_nm_percent": {"r²SCAN": 0.027, "PBEsol": 0.027, "LAK": 0.027, "HSE06": 0.028}}, "structure_in_r²SCAN": {"conventional_cell": {"lengths_A": [6.7235, 6.7235, 4.1238], "angles_deg": [90.0, 90.0, 120.0]}, "primitive_vectors_A": [[6.7235, 0.0, 0.0], [-3.3618, 5.8228, 0.0], [0.0, 0.0, 4.1238]], "fractional_sites": [["Lu", 0.4076, 0.0, 0.0], ["Lu", 0.0, 0.4076, 0.0], ["Lu", 0.5924, 0.5924, 0.0], ["Ni", 0.0, 0.0, 0.0], ["Ga", 0.3333, 0.6667, 0.5], ["Ga", 0.6667, 0.3333, 0.5], ["Ga", 0.7641, 0.0, 0.5], ["Ga", 0.0, 0.7641, 0.5], ["Ga", 0.2359, 0.2359, 0.5]]}, "notes_on_the_results": {"doubts": ["The mean Hall coefficient's sign depends on the scattering: r²SCAN's for equal paths is the opposite of that for equal times, and so may be wrong.", "In r²SCAN its bands' parts of the mean Hall coefficient for equal paths nearly cancel, so unequal scattering could change even its sign."]}, "run_times": ["r²SCAN relaxation of the crystal, with a search for lower electronic states, in our DFT code (9 atoms): 181 s on 32 vCPUs (AMD EPYC 9755).", "r²SCAN Fermi sheets at 295 K, with their orbits in a magnetic field, in our DFT code (9 atoms): 292 s on 16 vCPUs (AMD EPYC).", "r²SCAN Fermi sheets at 0 K, with their orbits in a magnetic field, in our DFT code, 2 runs (9 atoms): 36 to 63 s each on 16 vCPUs (AMD EPYC, Intel Xeon).", "PBEsol Fermi sheets at 295 K, with their orbits in a magnetic field, in our DFT code (9 atoms): 98 s on 16 vCPUs (Intel Xeon).", "LAK Fermi sheets at 295 K, with their orbits in a magnetic field, in our DFT code (9 atoms): 186 s on 16 vCPUs (Intel Xeon).", "HSE06 Fermi sheets at 295 K, with their orbits in a magnetic field, in our DFT code (9 atoms): 171 s on 16 vCPUs (AMD EPYC).", "r²SCAN with spin–orbit coupling Fermi sheets at 295 K, with their orbits in a magnetic field, in our DFT code, in which at least one calculation stopped for want of memory: 89 s on 16 vCPUs (AMD EPYC).", "r²SCAN with spin–orbit coupling Fermi sheets at 295 K, with their orbits in a magnetic field, in our DFT code (9 atoms): 90 s on 16 vCPUs (Intel Xeon).", "r²SCAN with spin–orbit coupling Fermi sheets at 295 K, for the sum over their triangles, in our DFT code (9 atoms): 201 s on 16 vCPUs (Intel Xeon)."]}